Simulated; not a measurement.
{"formula": "Sc5O", "space_group": "C2/c", "property": "magnetic ground state among collinear orders", "method": {"name": "r²SCAN", "program": "dft", "known_error": "On metals with no moment on V to Ni or in an f shell in our tests, it told rightly whether a magnet has a net moment or is an antiferromagnet in 4 of 7, gave moments to 7 of 18 that have no magnetic order, and made weak magnets' moments several times too large. Its competing phases and elements may have used one too. Put on one zero, their energies agreed within 0.13 meV per atom in nine of ten, but about one magnetic run in fifty ended in another state."}, "notes": ["The moments are spins alone, and a site's is that within a sphere whose radius is about 0.4 of its atom's shortest bond.", "A label such as Sc1 counts that element's sites, in the structure's order.", "The polarisation is averaged over about 0.1 eV."], "caution": "Some of these results are doubtful; see the notes after them.", "structure": {"cell": {"a": 8.593, "b": 7.701, "c": 8.46, "beta": 119.12}, "sites": [["Sc", "4e", 0, 0.0614, 0.25], ["Sc", "8f", 0.0366, 0.2875, 0.9598], ["Sc", "8f", 0.2098, 0.4331, 0.3473], ["O", "4a", 0, 0, 0]], "relaxed_in": "r²SCAN", "starting_structure": "a calculated one from the Alexandria database"}, "values": {"magnetic_order": "ferromagnetic", "kind_of_order_is_decided_in_this_method": false, "net_moment_μB_per_formula_unit": 0.8, "magnetisation_T": 0.076, "site_moments_μB": {"Sc1": 0.04, "Sc2": 0.06, "Sc3": 0.08}, "spin_polarisation_at_fermi_level_percent": 4, "list_of_orders": [{"order": "parallel spins", "energy_meV_per_magnetic_atom": 0}, {"order": "no moments", "energy_meV_per_magnetic_atom": 4.7}]}, "ground_state": {"method": "r²SCAN", "program": "dft", "energy_above_hull_meV_per_atom": 92}, "notes_on_the_results": {"notes": ["By their coarse meshes of k-points, the list's energies can be several meV off.", "The magnetic order is undecided, since a rougher run with opposed spins, which are slight within the atomic spheres, ended near or below parallel spins and wasn't followed up. The values are for the lowest of the other states. The pairs that O bridges at over 140° are Sc–O–Sc at 4.48 Å (180°) and 4.57 Å (180°). DFT often gives a metal weak moments that the real one lacks, so this one's may not be real.", "No state is clearly lower than this one, of those found from nine collinear starts. The list's distances and energies, per magnetic atom, are from rougher runs with fewer k-points, on the structure relaxed from parallel spins. With the two compared states relaxed and with the full k-points, the best other state lies 4.2 meV per magnetic atom higher. One rougher run, whose opposed spins are slight within the atomic spheres, ended 1.1 meV per magnetic atom below parallel spins, and isn't counted among the other states. So their lead may be smaller. The atoms that count as magnetic here are 4/5 of the Sc."]}}